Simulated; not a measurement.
{"formula": "Zn3In2S6", "space_group": "P3m1", "property": "surface energy and band edges", "of": {"face": "(1 0 -1 1)", "terminations": ["half a plane of Zn, with S at 0.19 Å and S at 0.79 Å beneath it as cut", "half a plane of Zn, with Zn at 0.25 Å, S at 0.41 Å and S at 0.93 Å beneath it as cut"]}, "method": {"name": "r²SCAN+rVV10 on a slab", "program": "dft"}, "notes": ["The cut leaves half of one plane on each side, and a face that ends in a whole plane can have very different values.", "The cut breaks 7.0 Zn–S (2.24 to 2.43 Å) and 4.2 In–S (2.45 to 2.67 Å) bonds per nm², for the two new faces together.", "The slab's two sides differ, so its energy and stress are their means, and any pair of numbers is in the order of the terminations.", "The slab is bare and stoichiometric. A learned potential (PET-OMat) chose its cut."], "caution": "Some of these results are doubtful; see the notes after them.", "structure": {"cell": {"a": 3.859, "c": 18.157}, "sites": [["Zn", "1a", 0, 0, 0], ["Zn", "1a", 0, 0, 0.4221], ["Zn", "1b", "1/3", "2/3", 0.5892], ["In", "1b", "1/3", "2/3", 0.1845], ["In", "1c", "2/3", "1/3", 0.7957], ["S", "1a", 0, 0, 0.2401], ["S", "1a", 0, 0, 0.556], ["S", "1a", 0, 0, 0.8764], ["S", "1b", "1/3", "2/3", 0.0461], ["S", "1b", "1/3", "2/3", 0.3847], ["S", "1b", "1/3", "2/3", 0.7232]], "relaxed_in": "r²SCAN+rVV10", "starting_structure": "a calculated one from the Materials Project", "slab": {"atoms": 132, "thickness_A": 19.7, "surface_cell": {"a": 7.72, "b": 18.56, "gamma": 84.0}}}, "values": {"mean_surface_energy_J_per_m2": null, "ionisation_energy_eV": null, "electron_affinity_eV": null}, "ground_state": {"method": "r²SCAN+rVV10", "program": "dft", "energy_above_hull_meV_per_atom": 78, "magnetic_order": "none"}, "notes_on_the_results": {"notes": ["As cut, the slab seems to have an electric field inside, from a polar cut or from charge that passes between its sides, and it wasn't relaxed. Another termination of this face needn't have one. Such a field tilts a slab's levels, and makes its energy depend on its thickness. So its figures are unreliable, and none is given as a value.", "The remaining notes are on the crystal's structure and ground state.", "In r²SCAN+rVV10, a gap as narrow as this crystal's is often half the real one, or less."], "on_the_method": {"known_error": "None applies, since it gives no value."}}, "run_times": {"this_property": ["The learned potential PET-OMat, first guess at the structure, which DFT may not use (11 atoms): 9 s on 4 vCPUs (AMD EPYC).", "The learned potential PET-OMat, screening and relaxations of candidate slabs, 6 runs (at most 128 atoms): from 60 s (1 face) to 4.2 min (14 faces) on 16 vCPUs, summing to 13 min.", "r²SCAN+rVV10 single point, 36 runs: from 9 s (22 atoms, 64 k-points, cell with vacuum) to 14 min (132 atoms, 21 k-points, cell with vacuum) on 16 vCPUs (AMD EPYC), summing to 91 min.", "r²SCAN+rVV10 single point, 4 runs (11 atoms): from 9 s (128 k-points) to 41 s (176 k-points) on 4 vCPUs (AMD EPYC), summing to 1.9 min.", "r²SCAN+rVV10 relaxation in a fixed cell, 7 runs (cell with vacuum): from 59 s (66 atoms, 8 k-points, 5 steps) to 5.0 min (99 atoms, 8 k-points, 18 steps) on 16 vCPUs (AMD EPYC), summing to 20 min.", "r²SCAN+rVV10 single point with band energies, 3 runs (99 atoms, bands at 11 k-points, cell with vacuum): from 2.5 min (10 k-points) to 6.0 min (27 k-points) on 16 vCPUs (AMD EPYC), summing to 12 min.", "r²SCAN+rVV10 single point with band energies, 2 runs (11 atoms, bands at 1 k-point): 10 s (98 k-points) and 10 s (144 k-points) on 4 vCPUs (AMD EPYC).", "HSE06 single point with band energies (11 atoms, 98 k-points, bands at 1 k-point): 70 s on 16 vCPUs (Intel Xeon).", "HSE06 single point (66 atoms, 6 k-points, cell with vacuum): 9.0 min on 16 vCPUs (AMD EPYC).", "Together these used 39 vCPU-hours.", "These runs were for 10 cuts of its faces together."]}}